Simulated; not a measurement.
{"formula": "CsTl2Sb2Cl9", "space_group": "P-3m1", "property": "band gap", "method": {"name": "HSE06, without phonons or spin–orbit coupling, but for the values that name the coupling", "program": "dft", "known_error": "In our tests on ten halides of Tl or Pb, HSE06 without spin–orbit coupling missed the measured gap by 0.3 eV on average, either way."}, "notes": ["HSE06's band edges were sought on its k-mesh, at points where the ground state's bands lie at or near their edges, and where its own levels pointed to a narrower gap. So a place that symmetry doesn't fix is usually taken from those bands, and is only rough.", "The change that spin–orbit coupling makes to the gap is from HSE06 made self-consistent with it.", "In our tests on five halides of Tl or Pb, HSE06's gap with the coupling was 0.4 to 1.0 eV narrower than the measured one.", "Coordinates of k are in the reciprocal axes of the conventional cell."], "structure": {"cell": {"a": 7.362, "c": 9.059}, "sites": [["Cs", "1a", 0, 0, 0], ["Tl", "2d", "1/3", "2/3", 0.357], ["Sb", "2d", "1/3", "2/3", 0.8074], ["Cl", "3e", 0.5, 0, 0], ["Cl", "6i", 0.1701, 0.8299, 0.6518]], "relaxed_in": "r²SCAN+rVV10", "starting_structure": "a calculated one, made by putting other elements into a structure from the Materials Project or the Crystallography Open Database and relaxing it with the learned potential PET-OMat"}, "values": {"band_gap_eV": 2.67, "gap_type": "indirect", "valence_top_at": "Γ", "conduction_bottom_at": "near k = (0, 0.17, 0.42)", "least_direct_gap_eV": 2.84, "least_direct_gap_at": "Γ", "band_gap_with_spin_orbit_eV": 2.4, "least_direct_gap_with_spin_orbit_eV": 2.64}, "ground_state": {"method": "r²SCAN+rVV10", "program": "dft", "energy_above_hull_meV_per_atom": 24, "band_gap_eV": 2.22, "band_gap_with_spin_orbit_eV": 1.97, "magnetic_order": "none"}, "run_times": {"this_property": ["HSE06 single point with band energies, 2 runs (14 atoms, 18 k-points): 14 s (bands at 3 k-points) and 20 s (bands at 1 k-point) on 16 vCPUs (Intel Xeon).", "HSE06+SOC single point with band energies (14 atoms, 18 k-points, bands at 1 k-point): 75 s on 32 vCPUs (Intel Xeon).", "Together these used 49 vCPU-minutes."]}}